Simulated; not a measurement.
{"formula": "Ti4O3F9", "space_group": "C2", "property": "orbital make-up of the electronic states", "method": {"name": "r²SCAN+U (U = 1.4 eV on Ti), with Löwdin's projections of the states", "program": "our DFT code", "known_error": "In our tests on eleven compounds of Cr to Ni, VASP's U, which acts on other orbitals than our DFT code's, gave the d states 1 to 9 points more of the valence edge, in one made the lowest empty state another band's, and moved the d states' centre up by up to 0.4 eV and the anion's p down by up to 0.6 in the five where those were compared, while another choice of orbitals often changes a share by 10 to 60% of itself."}, "notes": ["Our DFT code projects the states on free atoms' orbitals, made orthogonal by Löwdin's method, and our own script averages over energy, so counts and shares are approximate.", "A shell's centre is the mean energy of the middle 80% of its filled states, over all its element's atoms, and its marks are the means around their 10% and 90% points. Its count includes its share of the bonds, so a formally empty shell has one too.", "What a shell has below the lowest energy that is counted, as in the 2s bands of N, O and F, is left out, so its count can be short.", "Energies are from the valence-band top, and states are counted down to −12 eV. A shell may have gaps between its marks, so its centre is a mean and needn't be a level. Weight in a distant band can pull a mark far out, and the centre too.", "The U lowers the filled states of the shell that it acts on and raises the empty ones, so these figures depend on its size.", "The shares of the highest filled and the lowest empty state are means over any states that are degenerate with them. Those within 0.3 eV can differ, since a flatter band nearby can outweigh that state.", "The rest of the states lies in shells that aren't named, such as most elements' outer s, or in no orbital, as between the atoms. Most metals' empty p shells aren't projected on, so their neighbours' counts and shares take in part of that weight.", "The remaining notes are on the crystal's structure and ground state.", "In our tests on five chlorides and bromides, the gap in r²SCAN with a U was up to 1.5 eV too narrow. We have tested no fluoride, whose gap may be several eV too narrow.", "r²SCAN+U can choose the wrong magnetic order, or give one to a crystal that really has none.", "A U can give moments to a compound with one d electron that really has none, as it does the metal SrVO₃, and VO₂, whose ions really pair."], "caution": "The crystal's structure or ground state is in some doubt; see the notes after the results.", "values": {"filled_shells": {"Ti 3d": {"electrons_per_atom": 1.8, "centre_eV": -6.1, "lower_mark_eV": -8.3, "upper_mark_eV": -1.4}, "O 2p": {"electrons_per_atom": 4.7, "centre_eV": -4.88, "lower_mark_eV": -6.6, "upper_mark_eV": -3.8}, "F 2p": {"electrons_per_atom": 5.6, "centre_eV": -6.7, "lower_mark_eV": -8.3, "upper_mark_eV": -5.4}}, "shares_within_0.3_eV_of_the_valence_band_top_percent": {"Ti 3d": 92, "F 2p": 6, "O 2p": 1, "the rest": 1}, "shares_within_0.3_eV_of_the_conduction_band_bottom_percent": {"Ti 3d": 92, "F 2p": 4, "O 2p": 3, "the rest": 1}, "shares_of_the_highest_filled_state_percent": {"Ti 3d": 88, "F 2p": 9, "O 2p": 1, "the rest": 2}, "shares_of_the_lowest_empty_state_percent": {"Ti 3d": 95, "O 2p": 3, "F 2p": 1, "the rest": 1}, "other_spins_edge_below_the_valence_band_top_eV": 3.71, "other_spins_edge_above_the_conduction_band_bottom_eV": 0.27, "top_and_bottom_have_opposite_spins": false}, "structure": {"cell": {"a": 9.182, "b": 5.339, "c": 9.423, "beta": 109.46}, "sites": [["Ti", "4c", 0.1097, 0, 0.8804], ["Ti", "4c", 0.1213, 0.4674, 0.3635], ["O", "2a", 0, 0.924, 0], ["O", "4c", 0.0361, 0.2154, 0.2555], ["F", "2b", 0, 0.4487, 0.5], ["F", "4c", 0.0364, 0.7085, 0.7472], ["F", "4c", 0.2868, 0.7823, 0.998], ["F", "4c", 0.2163, 0.794, 0.4926], ["F", "4c", 0.2519, 1.0655, 0.7492]], "relaxed_in": "r²SCAN+U (U = 1.4 eV on Ti)", "starting_structure": "a guess, made by putting other elements into another crystal's structure, and relaxing or resizing it with learned potentials"}, "ground_state": {"method": "r²SCAN+U", "program": "our DFT code", "energy_above_hull_meV_per_atom": 16, "magnetic_order": "ferromagnetic", "kind_of_order_is_decided_in_this_method": false}, "notes_on_the_results": {"notes": ["The remaining notes are on the crystal's structure and ground state.", "The crystal's relaxation moved far from the starting structure.", "The magnetic order is undecided, since the lowest states are too close to rank with confidence.", "The gap depends on the order: in r²SCAN+U and on the same k-points, another state, with opposed spins and no net moment, has a gap that is 0.33 eV wider.", "The electrons with a U may settle in several states, and this is the lowest that a search found in this cell."]}, "run_times": {"this_property": ["Our DFT code, r²SCAN+U single point with density of states (16 atoms, 7×7×7 k-mesh, 13×13×13 k-mesh for the density of states, spin-polarised): 5.2 min on 16 vCPUs (AMD EPYC)."]}}